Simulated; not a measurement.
{"formula": "Ba3RhAu2", "space_group": "Pnma", "property": "Mössbauer parameters", "of": {"nucleus": "197Au"}, "method": {"name": "r²SCAN", "program": "dft", "known_error": "Those of linear gold(I) were 11 to 38% too small, and those of square-planar gold(III) up to 1.9 mm/s off, most of all where the measured one is near zero."}, "notes": ["Spin–orbit coupling is left out, which can move the gradients at and beside Au. In our tests it moved some heavy elements' by next to nothing, and Bi's in Bi₂Se₃ by over half.", "The line was fitted to shifts from −1.47 to +2.45 mm/s, so one outside that range may be further off."], "values": {"sites": {"Au1": {"isomer_shift_mm_per_s": null, "quadrupole_splitting_mm_per_s": -3.14, "Vzz_1e21_V_per_m2": -29.5, "asymmetry": 0.17, "Vzz_axis": "towards a neighbouring Rh"}, "Au2": {"isomer_shift_mm_per_s": null, "quadrupole_splitting_mm_per_s": 2.89, "Vzz_1e21_V_per_m2": 25.8, "asymmetry": 0.6, "Vzz_axis": "at 90° to its shortest bond (to Rh)"}}}, "structure": {"cell": {"a": 13.059, "b": 4.597, "c": 12.964}, "sites": [["Ba", "4c", 0.0475, 0.25, 0.1283], ["Ba", "4c", 0.2302, 0.25, 0.7956], ["Ba", "4c", 0.3844, 0.25, 0.0517], ["Rh", "4c", 0.1309, 0.25, 0.3695], ["Au", "4c", 0.3051, 0.25, 0.4913], ["Au", "4c", 0.4848, 0.25, 0.8113]], "relaxed_in": "r²SCAN", "starting_structure": "a calculated one from the Alexandria database"}, "ground_state": {"method": "r²SCAN", "program": "dft", "energy_above_hull_meV_per_atom": 10, "magnetic_order": "none"}, "notes_on_the_results": {"notes": ["The parameters are for atoms at rest. Velocities are for the γ ray of 77.3 keV. The splitting has the sign of eQVzz, for the ground level's tabulated quadrupole moment Q of +547 mb (Stone, IAEA, INDC(NDS)-0833, 2021). A site's number counts its element's sites in the structure's order.", "At Au1 the isomer shift comes out as +6.59 mm/s.", "At Au2 the isomer shift comes out as +6.98 mm/s.", "By Löwdin's projections in the DFT code, Au1's d orbitals hold 9.71 electrons, and dxy + dx²−y² − (dxz + dyz)/2 − dz² is +0.02, with z along the axis of Vzz; Au2's d orbitals hold 9.68 electrons, and dxy + dx²−y² − (dxz + dyz)/2 − dz² is −0.01, with z along the axis of Vzz. These counts move charge from anions to cations, so they compare only between sites with like neighbours, and to about 0.03 electron. A positive imbalance makes Vzz more positive, but uneven p orbitals, which aren't counted, often outweigh it.", "The isomer shift is against a source in Pt, from the density at the nucleus by a straight line that is fitted to the measured shifts of 12 sites. It misses those by nearly a fifth of their range, so the shift isn't given as a value."]}, "run_times": {"this_property": ["r²SCAN single point with electric field gradients (24 atoms, 264 k-points): 45 s on 16 vCPUs (Intel Xeon).", "r²SCAN single point with electric field gradients on a coarser k-mesh as a check (24 atoms, 126 k-points): 2.4 min on 4 vCPUs (Intel Xeon).", "r²SCAN single point (24 atoms, 126 k-points): 71 s on 16 vCPUs (Intel Xeon).", "Together these used 41 vCPU-minutes."]}}